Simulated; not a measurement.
{"step": "AlFI2* → AlI2* + F*", "face": "Ni₂Al₃(10-11)", "about": "Part of a network of reactions for the thermal atomic layer deposition of Ni2Al3 on itself. The slab was cut from the crystal at rev-vdW-DF2's lattice (a = 4.023, c = 4.895 Å), and is 8.5 Å thick, with its lowest 56% of atoms held and Al outermost. In rev-vdW-DF2 it had the lowest surface energy of 27 endings of 9 low-index faces that aren't polar, each in its smallest cell, at chemical potentials midway between those of the film's equilibria with its two neighbouring solids. In rev-vdW-DF2's tests of this slab with Cl, CO and an adatom, a finer k-mesh than the energies' moved an energy of adsorption by up to 0.01 eV (0.9%), a wider cell (where the site was the same) by 0.01 eV (0.9%), and more held layers by 0.04 eV (2.9%), where the percentages are of those energies' mean size.", "method": "Plane-wave PAW DFT in our DFT code. rev-vdW-DF2 made the structures and vibrations, from starts that learned potentials proposed, and r²SCAN+rVV10, optB88-vdW and RPBE are single points on those structures. optB88-vdW is close kin to rev-vdW-DF2, so their agreement shows little, and RPBE has no dispersion, so it binds large fragments too weakly. A star marks what is adsorbed. Each fragment is alone in its cell on a clean face, where a film that grows is crowded and rough. Energies are electronic, with no zero-point energy unless they say so. The slab is Al60Ni30, with its lowest 50 atoms held, in a cell of 1.21 nm² by 25 Å, with a dipole correction. Its k-mesh is 2×2 shifted for structures and 3×3 for energies, which are extrapolated from a Gaussian smearing of 0.2 eV. Each energy had a search for lower electronic states. rev-vdW-DF2's also tested for a magnet, and the other methods have spin only where it found one. Wavenumbers are with the slab held still, so by the reduced mass the stretch of a bond to one of its atoms is too low, by up to about half where that atom is much the lighter. Reactants and products are each at their lowest found, and apart, from runs that aren't among those timed here. Free molecules and solids were relaxed in rev-vdW-DF2 too, in cells and meshes of their own, and each method has one cutoff for them and the slab. Atoms count as bonded within 1.22 times the sum of their covalent radii plus 0.1 Å, and hollows of different stacking aren't told apart.", "search": "The learned potential PET-MAD began 18 scans and 40 guesses with the bonds half made, and refined the lowest, which it also tried at 24 other places. Another learned potential climbed from 32 copies of the lowest tops. DFT tried 4 of the lowest paths, and a lower one may exist. Moves between sites and conformers are taken to be faster than the step. One calculator jumped between all these structures, which is the likely cause of any warning on its trajectory's energy.", "known_errors": ["Against 15 barriers of small molecules on Ru, Rh, Ir and NiAl, derived from measurements (three are those of functionals that match molecular beams, one of them RPBE), the mean absolute error was 0.41 eV (46% of the mean size) in rev-vdW-DF2, 0.50 (55%) in r²SCAN+rVV10, 0.35 (39%) in optB88-vdW and 0.16 (18%) in RPBE. On average rev-vdW-DF2 put the 7 from the gas 0.56 eV (77%) too low, the 5 splittings on the surface 0.29 eV (31%) too low and the 3 recombinations 0.28 eV (22%) too high. In rev-vdW-DF2, 29 differences between them of over 0.2 eV (0.87 on average) were 58% off, and 86% had the right sign. So rev-vdW-DF2 missed our pass mark (0.2 eV and 25%, with differences under 50% off and 85% right in sign). RPBE met it. Trends between faces are barely tested. No measured case had a halogen, a precursor or a large ligand, or was on Mo or a silicide.", "In all 26 whole reactions that were checked against tabulated enthalpies (of metal halides, carbonyls and RuO₄), all four methods put the way from the gaseous precursor to the film too far uphill, by a mean 1.6 to 1.9 eV a molecule (47% to 57% of the mean size). Their spread doesn't show this error, and how it's shared among the steps is unknown.", "A random 162 steps were searched again on PET-MAD alone, about three times as hard and from another seed. In rev-vdW-DF2 its top was over 0.1 eV lower (about 14% of a typical barrier) in 24, and that much higher in 11. Only 10 of the lower ones were converged saddles that lead to the products, and those were at most 0.5 eV lower.", "As a test of the program alone, VASP made r²SCAN+rVV10 single points on the same structures for 1099 steps of smaller fragments without spin. Its barriers differed from our DFT code's by a mean 0.004 eV (0.6% of their mean size), and by at most 0.03."], "outcome": "The top is a saddle that was converged on DFT's forces, with a negative curvature along its mode. DFT relaxations from its two sides gave the structures before and after it. Those could stop at 0.05 eV/Å, so either may be a shelf and no true minimum.", "top_above_the_reactants_eV": {"rev-vdW-DF2": 0.55, "r²SCAN+rVV10": 0.61, "optB88-vdW": 0.53, "RPBE": 0.43, "range": "0.18 eV, 34% of their mean size (0.08 eV without RPBE)"}, "top_above_the_free_molecule_eV": {"rev-vdW-DF2": -2.23, "r²SCAN+rVV10": -2.28, "optB88-vdW": -2.34, "RPBE": -1.52, "range": "0.82 eV, 39% of their mean size (0.11 eV without RPBE)", "signs": "agree"}, "reaction_energy_eV": {"rev-vdW-DF2": 0.22, "r²SCAN+rVV10": 0.28, "optB88-vdW": 0.2, "RPBE": 0.07, "range": "0.21 eV, 109% of their mean size (0.08 eV without RPBE)", "signs": "agree"}, "rates": {"about": "By transition-state theory, at kT/h over the highest in free energy of the top and the two sides, with no tunnelling, diffusion or count of equivalent paths. Where two fragments meet, a constant is per site, and is to be multiplied by both coverages. The adsorbate's atoms vibrate harmonically on a rigid slab, with imaginary modes and those under 50 cm⁻¹ raised to that, which understates the entropy of what is loosely bound.", "°C": [200, 300, 400], "forward": {"rev-vdW-DF2_zero_point_change_to_the_top_eV": -0.02, "rev-vdW-DF2_prefactor_over_the_top_at_300_°C_per_s": "3.8e+12", "log10_rate_constant_per_s": {"rev-vdW-DF2": [6.8, 7.9, 8.6], "r²SCAN+rVV10": [6.3, 7.4, 8.2], "optB88-vdW": [7.1, 8.1, 8.8], "RPBE": [8.2, 8.9, 9.5], "range": [1.9, 1.5, 1.3], "range_without_RPBE": [0.8, 0.7, 0.6]}}, "backward": {"rev-vdW-DF2_zero_point_change_to_the_top_eV": 0.0, "rev-vdW-DF2_prefactor_over_the_top_at_300_°C_per_s": "5.8e+12", "log10_rate_constant_per_s": {"rev-vdW-DF2": [9.2, 9.9, 10.3], "r²SCAN+rVV10": [9.3, 9.9, 10.3], "optB88-vdW": [9.3, 9.9, 10.3], "RPBE": [8.9, 9.6, 10.1], "range": [0.4, 0.3, 0.2], "range_without_RPBE": [0.1, 0.0, 0.0]}}, "from_the_gas": {"about": "Of an ideal gas that is trapped at every collision, and then either leaves or takes this step, on 15 sites a nm².", "collisions_per_site_and_s_at_10_Pa": [4700.0, 4200.0, 3900.0], "log10_chance_per_collision": {"rev-vdW-DF2": [0.0, 0.0, 0.0], "r²SCAN+rVV10": [0.0, 0.0, 0.0], "optB88-vdW": [0.0, 0.0, 0.0], "RPBE": [0.0, 0.0, 0.0], "range": [0.0, 0.0, 0.0], "range_without_RPBE": [0.0, 0.0, 0.0]}}}, "in_rev-vdW-DF2": {"apart": {"AlFI2*": "Al to 1 Al; I to 1 Al (×2)", "AlI2*": "Al to 2 Al; I to 1 Al", "F*": "F to 2 Al"}, "along_the_path": {"before": {"eV_against_the_top_on_the_structures_mesh": -0.55, "parting_Al1–F2_Å": 1.86, "bonded": "Al to 2 Al; F to 1 Al; I to 1 Al"}, "top": {"eV_against_the_top_on_the_structures_mesh": 0.0, "parting_Al1–F2_Å": 3.18, "bonded": "Al to 1 Al; F to 1 Al; I to 1 Al"}, "after": {"eV_against_the_top_on_the_structures_mesh": -0.12, "parting_Al1–F2_Å": 4.13, "bonded": "Al to 2 Al; F to 1 Al; I to 1 Al"}}, "at_the_top": {"bonds_to_the_slab_Å": {"Al1–Al(s)": [2.5], "F2–Al(s)": [1.71], "I4–Al(s)": [2.82]}, "own_bonds_Å": {"Al1–I3": 2.51, "Al1–I4": 2.71}, "bader_charge_e": -1.55, "bader_charges_e": {"Al1": 0.8, "F2": -0.92, "I3": -0.7, "I4": -0.73}, "work_function_eV": {"clean": 3.87, "with_it": 4.55}, "largest_move_of_a_slab_atom_Å": 0.42, "wavenumbers_cm-1": "34i 19 23 37 51 79 93 104 110 243 388 530", "structure_Å": "Al1 0.00 0.00 2.45; F2 1.02 -2.97 1.95; I3 1.05 1.05 4.47; I4 -2.53 -0.86 2.91; Al(s) 0.35 -0.30 -0.01; Al(s) 0.90 -3.22 0.26; Al(s) -2.55 -1.28 0.13"}}, "notes": ["No barrier was sought between the gas and its adsorbed state."], "run_times": ["a search for a fragment's poses with the learned potential PET-MAD (94 atoms): 537 s on 16 vCPUs (AMD EPYC).", "a search for a step's saddles with the learned potential PET-MAD (94 atoms): 994 s on 16 vCPUs (Intel Xeon).", "rev-vdW-DF2 search for a saddle and its ends in our DFT code, with the learned potential PET-MAD choosing the steps, 2 runs (94 atoms): 364 to 650 s each on 16 vCPUs (AMD EPYC).", "rev-vdW-DF2 relaxation of a slab in our DFT code (90 atoms): 31 s on 16 vCPUs (AMD EPYC).", "rev-vdW-DF2 single point on a slab in our DFT code, with a search for lower electronic states, 3 runs (90 to 94 atoms): 43 to 650 s each on 16 vCPUs (Intel Xeon).", "r²SCAN+rVV10 single point on a slab in our DFT code, with a search for lower electronic states, 2 runs (90 to 94 atoms): 135 to 146 s each on 16 vCPUs (AMD EPYC).", "optB88-vdW single point on a slab in our DFT code, with a search for lower electronic states, 2 runs (90 to 94 atoms): 32 to 152 s each on 16 vCPUs (AMD EPYC, Intel Xeon).", "RPBE single point on a slab in our DFT code, with a search for lower electronic states, 2 runs (90 to 94 atoms): 30 to 42 s each on 16 vCPUs (AMD EPYC).", "searches for saddles and their ends with a learned potential, and not DFT (94 atoms): 9 s on one shared H100.", "rev-vdW-DF2 force constants of an adsorbate by finite differences in our DFT code (94 atoms): 294 s on 16 vCPUs (AMD EPYC)."]}